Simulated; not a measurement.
{"conductor": "Hf (hcp)", "boundary": "(10-13)[1-210] symmetric tilt boundary", "disorientation_deg": 63, "series": ["The resistance of grain boundaries in Hf (hcp): symmetric tilt about [1-210]", "The resistance of grain boundaries in Hf (hcp): twins by 180° about the boundary's normal", "The resistance of the (10-13)[1-210] symmetric tilt boundary in hcp conductors"], "method": "Landauer transmission at zero bias between two semi-infinite perfect crystals, from plane-wave PAW DFT in our DFT code, in r²SCAN, PBEsol, LAK (the meta-GGA of Lebeda, Aschebrock and Kümmel) and PBEsol+SOC (with spin–orbit coupling), all on one structure. The junction's potential comes from a slab of 66 atoms, with about 15 Å or more of each crystal, k-points that span 38 Å or more, a Gaussian smearing of 0.1 eV and no search for lower electronic states. Each crystal's potential comes from a bulk run of its own. The plane waves fade out smoothly around 330 eV in r²SCAN, 300 eV in PBEsol, 570 eV in LAK and 300 eV in PBEsol+SOC. The conductance per area, G, is averaged over the electrons' energies at 300 K, with the atoms at rest, and is summed over 734 inequivalent k-points in r²SCAN, which the program refined. With G₁ and G₂ the perfect crystals' ballistic conductances, the specific resistance is 1/G − (1/G₁ + 1/G₂)/2, a formula that takes the arriving electrons' directions to be randomised. 1 fΩ m² is 10⁻¹⁵ Ω m². In r²SCAN, PBEsol, LAK and PBEsol+SOC we left out the program's second self-consistent run, at 300 K and on refined k-points.", "structure_found_by": "The clean boundary is flat, ordered and at 0 K. 1,073 trials on interatomic potentials, ranked by the learned potential PET-MAD, proposed its forms. r²SCAN relaxed the best in a periodic bicrystal, whose boundaries are about 13 Å apart, and this is the lowest that ended soundly, or the simplest that ties with it. It was then set between two perfect crystals at r²SCAN's lattice, which were held at the offset of that bicrystal's grains, and r²SCAN relaxed the 19 Å between them again, in a slab with about 7 Å or more of each.", "tests": "On 15 ordered grain boundaries in 11 conductors, 25 Å of each crystal in the slab changed the resistance by at most 0.5%. Relaxing a region about 10 Å thicker around each of those boundaries changed its resistance by at most 2%. As a second code, SIESTA with TBtrans repeated 200 of our smaller ordered boundaries in PBEsol, on the same structures and by the same formula. Of those, 95 had a guest, and 183 were drawn at random. It gave no result on 2 more. Our DFT code's whole resistance differed from SIESTA's by a median 1.3%, and by at most 20%.", "lab_check": "This method missed its lab check. As a share of what measured polycrystals show for each boundary crossed, which is itself uncertain by up to twofold, the median resistance of clean coincidence boundaries was about 90% in Al, 20% in Cu and 20% in Ni. Against less certain measurements it was about 50% in Au and 80% in Mo. Aluminium's coherent twin resisted 9 times as much as in its one measurement, in each of two programs. Earlier studies by this method missed too, as real boundaries in bulk metals resisted more than the calculated ones.", "results": {"r²SCAN": {"specific_resistance_fOhm_m2": 2.33, "conductance_per_fOhm_m2": 0.2438, "perfect_crystal's_ballistic_conductance_per_fOhm_m2": 0.565, "percent_of_channels_reflected": 56.8, "program's_estimate_of_the_k_sum's_error_in_the_conductance_percent": 0.6}, "PBEsol": {"specific_resistance_fOhm_m2": 2.52, "conductance_per_fOhm_m2": 0.2362, "perfect_crystal's_ballistic_conductance_per_fOhm_m2": 0.585, "percent_of_channels_reflected": 59.6, "program's_estimate_of_the_k_sum's_error_in_the_conductance_percent": 0.7}, "LAK": {"specific_resistance_fOhm_m2": 2.11, "conductance_per_fOhm_m2": 0.2534, "perfect_crystal's_ballistic_conductance_per_fOhm_m2": 0.545, "percent_of_channels_reflected": 53.5, "program's_estimate_of_the_k_sum's_error_in_the_conductance_percent": 0.6}, "PBEsol+SOC": {"specific_resistance_fOhm_m2": 2.61, "conductance_per_fOhm_m2": 0.2292, "perfect_crystal's_ballistic_conductance_per_fOhm_m2": 0.57, "percent_of_channels_reflected": 59.8, "program's_estimate_of_the_k_sum's_error_in_the_conductance_percent": 0.7}}, "range_across_methods_as_percent_of_their_mean": 20.8, "resistivity_that_one_such_boundary_across_a_line_every_10_nm_would_add_uOhm_cm": {"r²SCAN": 23.3, "PBEsol": 25.2, "LAK": 21.1, "PBEsol+SOC": 26.1}, "copper_calculated_likewise": {"boundary": "Σ5 (210)[001] symmetric tilt boundary", "specific_resistance_fOhm_m2": {"r²SCAN": 0.142, "PBEsol": 0.14, "LAK": 0.146}, "this_boundary's_over_that": {"r²SCAN": 16, "PBEsol": 18, "LAK": 14}}, "the_boundary": {"about": "In r²SCAN, for the clean boundary in the periodic bicrystal. A bond joins atoms within 3.84 Å. An atom is disturbed if its neighbours lie, as a root mean square, over a tenth of the shortest bond from their places in either grain.", "lattice_constants_A": [3.198, 3.198, 5.047], "energy_J_m2": 0.416, "excess_volume_A3_per_A2": 0.19, "repeat's_area_A2": 31.1, "the_boundary's_plane_is": "a mirror", "disturbed_atoms_per_nm2": 12.9, "net_bonds_missing_per_nm2": 3.2, "shortest_distances_A": {"bicrystal": {"Hf–Hf": 3.01}, "bulk": {"Hf–Hf": 3.13}}}, "its_electrons": {"method": "r²SCAN", "percent_reflected_at_0.15_eV_below_the_Fermi_level_at_it_and_0.15_eV_above": [56, 57, 57]}, "structure": {"repeat_in_the_plane_A": [[3.1985, 0.0, 0.0], [-1.5992, 9.7223, 0.0]], "lower_crystal": {"fills_the_heights_below_A": 3.689, "vectors_A": [[-3.1985, 0.0, 0.0], [1.5992, -9.7223, 0.0], [-1.5992, 2.3676, 1.4378]], "atoms_A": [["Hf", 1.599, 1.444, 5.965], ["Hf", 3.198, 3.543, 4.288]]}, "atoms_between_A": [["Hf", 0.0, 3.54, 4.294], ["Hf", 1.599, 8.796, 4.532], ["Hf", 1.599, 5.918, 5.732], ["Hf", 1.599, 1.442, 5.962], ["Hf", 0.0, 8.275, 7.18], ["Hf", 0.0, 3.828, 7.376], ["Hf", 0.0, 0.909, 8.604], ["Hf", 1.599, 6.181, 8.858], ["Hf", 1.599, 3.335, 10.039], ["Hf", 0.0, 8.525, 10.299], ["Hf", 0.0, 5.729, 11.563], ["Hf", 0.0, 1.255, 11.591], ["Hf", 1.599, 3.524, 13.129], ["Hf", 1.599, 8.069, 13.129], ["Hf", 0.0, 1.255, 14.666], ["Hf", 0.0, 5.729, 14.694], ["Hf", 0.0, 8.525, 15.958], ["Hf", 1.599, 3.335, 16.218], ["Hf", 1.599, 6.181, 17.399], ["Hf", 0.0, 0.909, 17.653], ["Hf", 0.0, 3.828, 18.881], ["Hf", 0.0, 8.275, 19.077], ["Hf", 1.599, 1.442, 20.295], ["Hf", 1.599, 5.918, 20.525], ["Hf", 1.599, 8.796, 21.725], ["Hf", 0.0, 3.54, 21.963]], "upper_crystal": {"fills_the_heights_above_A": 22.568, "vectors_A": [[3.1985, 0.0, 0.0], [-1.5992, 9.7223, 0.0], [1.5992, -2.3676, 1.4378]], "atoms_A": [["Hf", 0.0, 8.278, 19.094], ["Hf", -1.599, 6.179, 17.416]]}}, "run_times": ["r²SCAN relaxation between two leads, in our DFT code (46 atoms): 300 s on 16 vCPUs (Intel Xeon).", "r²SCAN transmission in our DFT code (66 atoms): 1,251 s on 16 vCPUs (Intel Xeon).", "PBEsol transmission in our DFT code (66 atoms): 816 s on 16 vCPUs (AMD EPYC).", "LAK transmission in our DFT code (66 atoms): 1,698 s on 16 vCPUs (Intel Xeon 6975P-C).", "PBEsol+SOC transmission in our DFT code (66 atoms): 255 s on one H100."]}